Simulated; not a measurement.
{"formula": "LiAuBr4", "space_group": "P2_1/c", "property": "effective masses", "method": {"name": "r²SCAN+rVV10 without spin–orbit coupling or phonons, as the bare bands' conductivity masses, averaged over each edge's carriers at 300 K", "program": "The DFT code and BoltzTraP2 26.3.1", "known_error": "We have no test on the edges of a gap that may lie between d levels, whose masses depend strongly on the functional."}, "notes": ["The layers lie in the ab plane.", "A carrier's mass is the harmonic mean over directions.", "The distance to the next band is the least at one k-point, among the states within 0.1 eV of the edge.", "Coordinates of k are in the reciprocal axes of the conventional cell.", "The remaining notes are on the crystal's structure and ground state.", "In our tests on compounds of Rh, Ir, Pd, Pt or Au with oxygen or a halogen, the gap in r²SCAN+rVV10 was typically 30 to 50% narrower than HSE06's, which may itself be too wide."], "caution": "The crystal's structure or ground state is in some doubt; see the notes after the results.", "values": {"electron_mass_mₑ": 0.93, "electron_masses_by_direction_mₑ": {"at 8° from c": 0.63, "at 8° from the normal to the bc plane": 0.75, "along b": 3.4}, "electron_mass_within_layers_mₑ": 1.2, "electron_density_of_states_mass_mₑ": 1.3, "effective_density_of_conduction_states_at_300_K_per_cm3": 3.9e+19, "conduction_bottom_at": "zone-boundary point k = (0.5, 0, 0)", "distance_to_the_next_conduction_band_eV": 0.51, "hole_mass_mₑ": 1.5, "hole_masses_by_direction_mₑ": {"along b": 0.77, "at 11° from the normal to the bc plane": 1.8, "at 11° from c": 4.9}, "hole_mass_within_layers_mₑ": 1.2, "hole_density_of_states_mass_mₑ": 2.5, "effective_density_of_valence_states_at_300_K_per_cm3": 9.8e+19, "valence_top_at": "Γ", "distance_to_the_next_valence_band_eV": 0.0}, "structure": {"cell": {"a": 6.584, "b": 4, "c": 13.41, "beta": 116.29}, "sites": [["Li", "2a", 0, 0, 0], ["Au", "2d", 0.5, 0, 0.5], ["Br", "4e", 0.1927, 0.162, 0.8601], ["Br", "4e", 0.2984, 0.5016, 0.1164]], "relaxed_in": "r²SCAN+rVV10", "starting_structure": "a calculated one from the Open Quantum Materials Database"}, "ground_state": {"method": "r²SCAN+rVV10", "program": "dft", "energy_above_hull_meV_per_atom": 0, "magnetic_order": "none"}, "notes_on_the_results": {"notes": ["The remaining notes are on the crystal's structure and ground state.", "Learned potentials relaxed some other structures of this formula and put them higher, and DFT didn't calculate them, so one may still be lower."]}, "run_times": {"this_property": ["r²SCAN+rVV10 single point with band energies, 6 runs (12 atoms, 30 k-points): from 5 s (bands at 54 k-points) to 17 s (bands at 320 k-points) on 16 vCPUs (AMD EPYC), summing to 75 s.", "r²SCAN+rVV10 single point with band energies (12 atoms, 30 k-points, bands at 1 k-point): 11 s on 4 vCPUs (AMD EPYC).", "BoltzTraP2, band interpolation and Boltzmann transport (12 atoms, 10 bands, 686 irreducible k-points): 28 s on 4 vCPUs (Intel Xeon).", "Together these used 23 vCPU-minutes."]}}